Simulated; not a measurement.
{"formula": "In2UBr2Cl4", "space_group": "C2/m", "property": "band gap", "method": {"name": "HSE06, without phonons or spin–orbit coupling", "program": "dft", "known_error": "We have no test on such magnets, and in our tests on four magnetic dioxides of actinides HSE06 missed the measured gap by 0.3 eV on average."}, "notes": ["The least direct gap is taken within one spin.", "Spin–orbit coupling, which is left out, splits the 5f bands of uranium, and may change this gap markedly.", "Coordinates of k are in the reciprocal axes of the conventional cell.", "The remaining notes are on the crystal's structure and ground state.", "The ground state's moments on uranium are the spins alone, without the orbital moments that spin–orbit coupling brings. The real moments on uranium, and their order, may be quite different, or they may vanish.", "r²SCAN+U can choose the wrong magnetic order, or give one to a crystal that really has none."], "caution": "The crystal's structure or ground state is in some doubt; see the notes after the results.", "structure": {"cell": {"a": 12.887, "b": 7.217, "c": 6.783, "beta": 95.12}, "sites": [["In", "4i", 0.2991, 0, 0.7522], ["U", "2a", 0, 0, 0], ["Br", "4i", 0.1385, 0, 0.3405], ["Cl", "8j", 0.1201, 0.2507, 0.8525]], "relaxed_in": "r²SCAN+U (U = 1 eV on uranium)", "starting_structure": "a calculated one from the Alexandria database"}, "values": {"band_gap_eV": 3.02, "gap_type": "indirect, but nearly direct", "valence_top_at": "zone-boundary point k = (0.5, 0.5, 0)", "conduction_bottom_at": "zone-boundary point k = (0.5, 0.5, −0.5)", "least_direct_gap_eV": 3.05, "least_direct_gap_at": "zone-boundary point k = (0.5, 0.5, 0)", "band_gap_with_spin_orbit_eV": null, "sizes_of_the_largest_moments_within_atomic_spheres_μB": {"U": 1.88}}, "ground_state": {"method": "r²SCAN+U", "program": "dft", "energy_above_hull_meV_per_atom": 79, "band_gap_eV": 1.8, "band_gap_with_spin_orbit_eV": 1.73, "magnetic_order": "ferromagnetic", "kind_of_order_is_decided_in_this_method": false}, "notes_on_the_results": {"notes": ["Both edges belong to the majority spin.", "HSE06 with spin–orbit coupling isn't set up here for magnets. The change that the coupling makes in r²SCAN+U would leave a gap of 2.95 eV, but what it does to this partly filled shell there needn't hold in HSE06.", "The remaining notes are on the crystal's structure and ground state.", "The magnetic order is undecided, since the lowest states are too close to rank with confidence."]}, "run_times": {"this_property": ["HSE06 single point with band energies, 2 runs (9 atoms, 24 k-points, bands at 9 k-points, spin-polarised): 5.5 to 15 min each on 16 vCPUs (Intel Xeon).", "PBEsol+U single point, 3 runs (9 atoms, 9 k-points, spin-polarised): 6 to 57 s each on 4 vCPUs (Intel Xeon), summing to 90 s.", "PBEsol+U search for the lowest filling of the orbitals (9 atoms, 9 k-points, spin-polarised, light settings): 98 s on 4 vCPUs (Intel Xeon).", "Together these used 5.7 vCPU-hours."]}}